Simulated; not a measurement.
{"formula": "Cs3CoI5", "space_group": "Pnma", "property": "magnetic ground state among collinear orders", "method": {"name": "r²SCAN+U+rVV10 (U = 2.3 eV on Co)", "program": "dft", "known_error": "On oxides and halides with a U in our tests, it told rightly whether a magnet has a net moment or is an antiferromagnet in 158 of 184, missed measured ordered moments by 0.3 μB on average, and gave an order to 10 of 11 that really have none. Its competing phases and elements may have used any of our builds. Put on one zero, their energies agreed within 0.13 meV per atom in nine of ten, but about one magnetic run in fifty ended in another state."}, "notes": ["The moments are spins alone, and a site's is that within a sphere whose radius is about 0.4 of its atom's shortest bond.", "A label such as I1 counts that element's sites, in the structure's order.", "The values with spin–orbit coupling rest on a further run, with no atom moved and the spins started along c. All the others leave it out.", "In our tests on five chlorides and bromides, the gap in r²SCAN with a U was up to 1.5 eV too narrow.", "With spin–orbit coupling a gap in r²SCAN+U+rVV10 is usually too narrow, so it needn't be nearer the real one than the gap without."], "caution": "Some of these results are doubtful; see the notes after them.", "values": {"magnetic_order": "antiferromagnetic", "kind_of_order_is_decided_in_this_method": true, "net_moment_μB_per_formula_unit": 0.0, "site_moments_μB": {"Co": [2.58, -2.58], "I1": [0.04, -0.04], "I3": [0.04, -0.04], "I4": [0.03, -0.03]}, "with_spin_orbit": {"sizes_of_spin_moments_μB": {"Co": 2.58}}, "without_it_on_the_same_k_points": {"sizes_of_spin_moments_μB": {"Co": 2.58}}, "list_of_orders": [{"order": "the ground state's order (spins opposed in none of the Co–Co pairs at 6.48 Å and all at 7.53 Å)", "energy_meV_per_magnetic_atom": -1.4}, {"order": "spins opposed in all of the Co–Co pairs at 6.48 Å and all at 7.53 Å", "energy_meV_per_magnetic_atom": -1.2}, {"order": "spins opposed in none of the Co–Co pairs at 6.48 Å and half at 7.53 Å", "energy_meV_per_magnetic_atom": -0.8}, {"order": "spins opposed in all of the Co–Co pairs at 6.48 Å and half at 7.53 Å", "energy_meV_per_magnetic_atom": -0.8}, {"order": "parallel spins", "energy_meV_per_magnetic_atom": 0}]}, "structure": {"cell": {"a": 9.863, "b": 11.608, "c": 14.484}, "sites": [["Cs", "4c", 0.0842, 0.25, 0.0469], ["Cs", "8d", 0.0784, 0.0129, 0.3267], ["Co", "4c", 0.1876, 0.25, 0.6051], ["I", "4c", 0.1396, 0.25, 0.7821], ["I", "4c", 0.3258, 0.25, 0.264], ["I", "4c", 0.4652, 0.25, 0.9921], ["I", "8d", 0.1913, 0.5578, 0.0629]], "relaxed_in": "r²SCAN+U+rVV10 (U = 2.3 eV on Co)", "starting_structure": "a measured one from the Crystallography Open Database"}, "ground_state": {"method": "r²SCAN+U+rVV10", "program": "dft", "energy_above_hull_meV_per_atom": 0}, "notes_on_the_results": {"notes": ["By their coarse meshes of k-points, the list's energies can be several meV off.", "Spins are parallel out to 6.48 Å, and opposed in all of the Co–Co pairs at 7.53 Å and in all at 9.00 Å. The spins form alternating (010) layers, 5.8 Å apart. With its spins parallel, the net moment is 3.00 μB per formula unit, which counts the spin outside the spheres too.", "This is the lowest state found from ten collinear starts. The list's distances and energies, per Co, are from rougher runs with fewer k-points, on the structure relaxed from parallel spins. With the full k-points, and relaxed only where that promised a gain, this state lies 1.3 meV per Co below parallel spins. Relaxing this order promised next to no gain, so its structure is the one to which the parallel start relaxed. The list leaves out further states, from −0.8 up.", "The electrons with a U may settle in several states, and this is the lowest that a search found in this cell.", "The ground state's band edges weren't searched for again with spin–orbit coupling, so its gap with that may be too wide."]}}